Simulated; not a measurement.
{"stack_from_the_bottom_up": "Pd3Si-terminated Pd2Si(0001) | 7 atomic planes of N-terminated TiN(111) | Pd3Si-terminated Pd2Si(0001)", "subject": "The electrical resistance and the adhesion of a thin crystalline layer between two conductors, as at the floor of a via in a chip's wiring.", "series": ["Conductors on both sides of 7 atomic planes of N-terminated TiN(111) (what changes is the conductor, and with it the match of the lattices)", "Liners between two crystals of Pd3Si-terminated Pd2Si(0001) (what changes is the liner, which is one sheet, a film of about 1 nm, or a few such films)"], "method": {"structure": "Plane-wave PAW r²SCAN in our DFT code, at 0 K, with a smooth cutoff centred on 510 eV and no spin–orbit coupling. The slab has 277 atoms and 106 Å², with vacuum beyond it and a dipole correction. Its crystals share one plane lattice, at which each bulk was relaxed along the normal. Each lead's outer planes keep that bulk's spacing, and the upper ones move as one block. The rest was relaxed with 8 k-points in the plane and 0.2 eV of Gaussian smearing, without spin.", "search": "The learned potentials PET-MAD-XS and PET-MAD proposed forms, in 450 relaxations and short anneals. Those varied each crystal's translation and twin, and the number of each lead's atoms at its face (by whole formula units), which come from or go to its bulk. 2 of 2 independent searches ended within 0.01 J/m² of PET-MAD's lowest. r²SCAN relaxed 9 forms, and the lowest that kept both leads' crystals whole is given. The faces, their terminations and orientation, and the repeat were chosen, and not searched. The interfaces were kept sharp, so mixing and reaction weren't tried.", "resistance": "Landauer transmission at zero bias between two semi-infinite perfect crystals, from plane-wave PAW DFT in our DFT code, in r²SCAN, PBEsol and LAK (the meta-GGA of Lebeda, Aschebrock and Kümmel), all on one structure. The junction's potential comes from a slab of 415 atoms, with about 15 Å or more of each crystal, k-points that span 38 Å or more, a Gaussian smearing of 0.1 eV and no search for lower electronic states. Each crystal's potential comes from a bulk run of its own. The plane waves fade out smoothly around 510 eV in r²SCAN, 480 eV in PBEsol and 570 eV in LAK. The conductance per area, G, is averaged over the electrons' energies at 300 K, with the atoms at rest, and is summed over 52 inequivalent k-points in r²SCAN, on a fixed mesh of 10×10. With G₁ and G₂ the perfect crystals' ballistic conductances, the specific resistance is 1/G − (1/G₁ + 1/G₂)/2, a formula that takes the arriving electrons' directions to be randomised. 1 fΩ m² is 10⁻¹⁵ Ω m².", "adhesion": "The work of adhesion parts two materials. A bare lead is left with a perfect, pure face, for which any atoms come from or go to its bulk, and a film stays on its other side. The stack has the same layers from both ends, so only its upper side was parted. Each half keeps the stack's plane lattice, and was shaken and relaxed by r²SCAN, with no search for reconstructions. The energies are single points with 16 k-points and 0.15 eV of smearing, extrapolated to none, each with a search for lower electronic states, which tries other magnetic orders in r²SCAN only. PBEsol and RPBE use r²SCAN's structures, scaled evenly to their own mean volume of the two leads."}, "checks_and_errors": {"resistance": "This method missed its lab check. On sharp joins of 27 pairs of elemental metals, the main method differed from the resistances measured in cold, mostly sputtered multilayers by a factor of 1.8 on average, with 16 too high, and several off by over threefold. A magnet counted by a quarter of the sum of its two spins' resistances. Without the 4 pairs that mix most in those samples the mean factor was 1.6. Where two pairs' measurements differ by over 75%, it ordered them rightly 83% of the time. Through a layer of h-BN it was many orders of magnitude under the one measurement, whose transferred sheet may not have been in clean contact. We found no usable measurement for a conducting liner, a residue or a compound's join. As a second code, SIESTA with TBtrans repeated 88 of our smaller junctions in PBEsol, on the same structures and by the same formula. Of those, 53 had a liner or residue, and 81 were drawn at random. It gave no result on 2 more. It hadn't finished 2 more. Our DFT code's whole resistance differed from SIESTA's by a median 1.9%, and by at most 17%.", "adhesion": "Works of adhesion missed our lab check, on 12 similar pairs, nearly all with Cu. Clean cells at 0 K differed from the measurements, most of which were made hot, by 99% of their size on average (10 too high).", "our_tests_of_these_stacks": "In 12 stacks, longer leads with refined k-points moved the resistance by under 4%, but by 9% through graphene. In eight, denser k-points moved the work by under 1%. Relaxing 4 Å more of each lead moved the work by up to 3%, and the resistance by up to 4% in six joins and by 5, 9 and 21% through three crystalline films. In 11 such stacks drawn at random, a search of twice the effort from another seed found a form over 0.01 J/m² lower once, by 0.08 J/m². The match matters more: Mo(001) | TiN(001) | Mo(001) had about three times the resistance and twice the adhesion with Mo[100] along TiN[110], atom for atom, as with their cube axes aligned, at 8:9 cells. ", "limits": "The film has no vacancies or grain boundaries, and its atoms are at rest, so it lacks a real film's own resistivity, and its resistance needn't rise with its thickness. A real liner is often amorphous, off its formula or oxidised. A small repeat has no widely spaced misfit dislocations, and fixes the crystals' orientation and strain."}, "layers_in_r²SCAN": {"lower Pd2Si": {"crystal": "Fe2P type", "surface_cells": 3, "principal_strains_in_the_plane_percent": [-1.2, -1.2], "strain_along_the_normal_percent": 2.1}, "TiN": {"crystal": "rock salt", "surface_cells": 13, "principal_strains_in_the_plane_percent": [2.6, 2.6], "height_from_its_lowest_atom_to_its_highest_A": 7.24, "mean_and_largest_distance_of_an_atom_from_its_crystal's_site_A": [0.11, 0.25], "least_angle_between_its_closest_rows_of_metal_or_Si_atoms_and_those_of_the_crystal_below_deg": 7}, "upper Pd2Si": {"crystal": "Fe2P type", "surface_cells": 3, "principal_strains_in_the_plane_percent": [-1.2, -1.2], "strain_along_the_normal_percent": 2.1, "least_angle_between_its_closest_rows_of_metal_or_Si_atoms_and_those_of_the_crystal_below_deg": 7, "orientation": "the lower lead's, turned by 180° about the normal"}, "atoms_added_to_the_lower_and_the_upper_lead's_perfect_face": [0, 0]}, "resistance": {"by_method": {"r²SCAN": {"specific_resistance_fOhm_m2": 7.21, "conductance_per_fOhm_m2": 0.108, "perfect_crystal's_ballistic_conductance_per_fOhm_m2": 0.486, "percent_of_channels_reflected": 77.8, "change_in_the_resistance_on_every_other_k_point_percent": -1.6}, "PBEsol": {"specific_resistance_fOhm_m2": 6.67, "conductance_per_fOhm_m2": 0.1143, "perfect_crystal's_ballistic_conductance_per_fOhm_m2": 0.48, "percent_of_channels_reflected": 76.2, "change_in_the_resistance_on_every_other_k_point_percent": -1.6}, "LAK": {"specific_resistance_fOhm_m2": 7.43, "conductance_per_fOhm_m2": 0.1056, "perfect_crystal's_ballistic_conductance_per_fOhm_m2": 0.491, "percent_of_channels_reflected": 78.5, "change_in_the_resistance_on_every_other_k_point_percent": -2.5}}, "range_across_methods_as_percent_of_their_mean": 10.7, "what_it_adds_to_a_via_of_10_by_10_nm_in_r²SCAN_ohm": 72.1}, "adhesion": {"TiN | upper Pd2Si": {"work_of_adhesion_J_m2": {"r²SCAN": 1.4, "PBEsol": 1.79, "RPBE": 0.73}, "work_functions_of_the_parted_faces_in_r²SCAN_eV": {"lower half": 6.37, "upper half": 4.62}}}, "other_low_forms": [{"r²SCAN_energy_over_the_given_form_J_m2": 0.028, "atoms_added_to_the_lower_and_the_upper_lead's_perfect_face": [3, 0], "r²SCAN_specific_resistance_fOhm_m2": 8.26, "doubts": ["Some of these results are doubtful; see the notes after them."], "notes_on_the_results": {"doubts": ["In r²SCAN: a crystal's potential in the slab strays from its bulk's by over 0.15 eV somewhere, so the slab may be too short."]}}], "with_copper_for_comparison": {"Cu(111) | 7 atomic planes of N-terminated TiN(111) | Cu(111)": {"specific_resistance_fOhm_m2": {"r²SCAN": 2.62, "PBEsol": 2.2, "LAK": 2.89}, "work_of_adhesion_J_m2": {"r²SCAN": 1.85, "PBEsol": 2.19, "RPBE": 0.94}}}, "bonds_and_charges_in_r²SCAN": {"lower Pd2Si | TiN": {"spacing_of_the_two_first_layers_A": 1.81, "their_ranges_of_heights_A": [0.68, 0.26], "pairs_of_the_two_materials": {"Si-N": {"shortest_A": 1.75, "within_2.18_A": {"per_nm2": 3.8, "mean_A": 1.78}}, "Si-Ti": {"shortest_A": 2.72, "within_3.07_A": {"per_nm2": 1.9, "mean_A": 2.87}}, "Pd-N": {"shortest_A": 2.07, "within_2.52_A": {"per_nm2": 10.4, "mean_A": 2.27}}, "Pd-Ti": {"shortest_A": 2.83, "within_3.41_A": {"per_nm2": 11.3, "mean_A": 3.08}}}, "atoms_at_the_interface": {"lower Pd2Si": {"Pd": {"atoms": 9, "mean_bader_charge_e": -0.06}, "Si": {"atoms": 3, "mean_bader_charge_e": 1.58}}, "TiN": {"N": {"atoms": 13, "mean_bader_charge_e": -1.57}}}}, "TiN | upper Pd2Si": {"spacing_of_the_two_first_layers_A": 1.81, "their_ranges_of_heights_A": [0.26, 0.67], "pairs_of_the_two_materials": {"N-Si": {"shortest_A": 1.75, "within_2.18_A": {"per_nm2": 3.8, "mean_A": 1.78}}, "N-Pd": {"shortest_A": 2.07, "within_2.52_A": {"per_nm2": 9.4, "mean_A": 2.24}}, "Ti-Si": {"shortest_A": 2.72, "within_3.07_A": {"per_nm2": 1.9, "mean_A": 2.87}}, "Ti-Pd": {"shortest_A": 2.83, "within_3.41_A": {"per_nm2": 11.3, "mean_A": 3.08}}}, "atoms_at_the_interface": {"TiN": {"N": {"atoms": 13, "mean_bader_charge_e": -1.57}}, "upper Pd2Si": {"Si": {"atoms": 3, "mean_bader_charge_e": 1.57}, "Pd": {"atoms": 9, "mean_bader_charge_e": -0.06}}}}, "the leads' deeper relaxed planes": {"lower Pd2Si": {"Pd": {"atoms": 27, "mean_bader_charge_e": -0.43}, "Si": {"atoms": 15, "mean_bader_charge_e": 0.83}}, "upper Pd2Si": {"Si": {"atoms": 15, "mean_bader_charge_e": 0.83}, "Pd": {"atoms": 27, "mean_bader_charge_e": -0.43}}}, "net_bader_charge_e_per_nm2": {"lower Pd2Si": 4.8, "TiN": -9.6, "upper Pd2Si": 4.8}}, "structure": {"about": "The relaxed slab. Its first 39 atoms and its next 39 are perfect crystal, which the lower and the upper lead continue.", "cell_A": [[11.0694, 0.0, 0.0], [-5.5347, 9.5864, 0.0], [0.0, 0.0, 46.0]], "atoms_A": [["Pd", 7.38, 3.868, 10.074], ["Pd", 1.845, 0.673, 10.074], ["Pd", 1.845, 7.064, 10.074], ["Pd", 5.195, 7.652, 10.074], ["Pd", -0.34, 4.457, 10.074], ["Pd", 5.195, 1.261, 10.074], ["Pd", 9.564, 1.261, 10.074], ["Pd", -1.505, 7.652, 10.074], ["Pd", 4.03, 4.457, 10.074], ["Si", 7.38, 0.0, 10.074], ["Si", -3.69, 6.391, 10.074], ["Si", 1.845, 3.195, 10.074], ["Pd", 7.38, 1.683, 8.287], ["Pd", -3.69, 8.074, 8.287], ["Pd", 1.845, 4.878, 8.287], ["Pd", 3.302, 8.745, 8.287], ["Pd", -2.232, 5.549, 8.287], ["Pd", 3.302, 2.354, 8.287], ["Pd", 0.387, 2.354, 8.287], ["Pd", 0.387, 8.745, 8.287], ["Pd", 5.922, 5.549, 8.287], ["Si", -1.845, 3.195, 8.287], ["Si", 3.69, 0.0, 8.287], ["Si", 3.69, 6.391, 8.287], ["Si", 0.0, 0.0, 8.287], ["Si", 0.0, 6.391, 8.287], ["Si", 5.535, 3.195, 8.287], ["Pd", 7.38, 3.868, 6.5], ["Pd", 1.845, 0.673, 6.5], ["Pd", 1.845, 7.064, 6.5], ["Pd", 5.195, 7.652, 6.5], ["Pd", -0.34, 4.457, 6.5], ["Pd", 5.195, 1.261, 6.5], ["Pd", 9.564, 1.261, 6.5], ["Pd", -1.505, 7.652, 6.5], ["Pd", 4.03, 4.457, 6.5], ["Si", 7.38, 0.0, 6.5], ["Si", -3.69, 6.391, 6.5], ["Si", 1.845, 3.195, 6.5], ["Si", 0.165, 2.522, 34.867], ["Si", 5.7, 5.718, 34.867], ["Si", 0.165, 8.913, 34.867], ["Pd", 9.05, 1.261, 34.867], ["Pd", 3.515, 4.457, 34.867], ["Pd", -2.019, 7.652, 34.867], ["Pd", 7.885, 4.457, 34.867], ["Pd", 2.35, 7.652, 34.867], ["Pd", 2.35, 1.261, 34.867], ["Pd", 5.7, 8.241, 34.867], ["Pd", 5.7, 1.85, 34.867], ["Pd", 0.165, 5.045, 34.867], ["Si", 7.545, 2.522, 36.653], ["Si", 2.01, 5.718, 36.653], ["Si", -3.524, 8.913, 36.653], ["Si", 3.855, 8.913, 36.653], ["Si", 3.855, 2.522, 36.653], ["Si", -1.68, 5.718, 36.653], ["Pd", 7.158, 0.168, 36.653], ["Pd", 1.623, 3.364, 36.653], ["Pd", 7.158, 6.559, 36.653], ["Pd", -1.292, 3.364, 36.653], ["Pd", 4.243, 6.559, 36.653], ["Pd", 4.243, 0.168, 36.653], ["Pd", 0.165, 0.84, 36.653], ["Pd", 5.7, 4.035, 36.653], ["Pd", 0.165, 7.23, 36.653], ["Si", 0.165, 2.522, 38.44], ["Si", 5.7, 5.718, 38.44], ["Si", 0.165, 8.913, 38.44], ["Pd", 9.05, 1.261, 38.44], ["Pd", 3.515, 4.457, 38.44], ["Pd", -2.019, 7.652, 38.44], ["Pd", 7.885, 4.457, 38.44], ["Pd", 2.35, 7.652, 38.44], ["Pd", 2.35, 1.261, 38.44], ["Pd", 5.7, 8.241, 38.44], ["Pd", 5.7, 1.85, 38.44], ["Pd", 0.165, 5.045, 38.44], ["Pd", 7.454, 4.071, 17.193], ["Pd", 1.614, 0.609, 17.076], ["Pd", 1.902, 6.883, 17.14], ["Pd", 5.224, 7.801, 17.025], ["Pd", -0.401, 4.599, 17.161], ["Pd", 5.233, 1.033, 17.27], ["Pd", 9.479, 1.072, 17.033], ["Pd", -1.392, 7.679, 17.126], ["Pd", 4.152, 4.549, 17.243], ["Si", 1.843, 9.371, 17.29], ["Si", -3.655, 6.675, 17.288], ["Si", 1.882, 2.911, 17.702], ["Pd", 7.266, 1.708, 15.497], ["Pd", -3.639, 8.098, 15.334], ["Pd", 1.938, 4.746, 15.528], ["Pd", 3.233, 8.666, 15.316], ["Pd", -2.199, 5.621, 15.401], ["Pd", 3.281, 2.318, 15.579], ["Pd", 0.327, 2.454, 15.464], ["Pd", 0.447, 8.673, 15.388], ["Pd", 5.98, 5.582, 15.433], ["Si", 9.152, 3.233, 15.6], ["Si", -1.786, 9.571, 15.512], ["Si", 3.728, 6.336, 15.461], ["Si", 11.015, 0.026, 15.322], ["Si", 0.079, 6.317, 15.46], ["Si", 5.491, 3.235, 15.613], ["Pd", 7.465, 3.851, 13.667], ["Pd", 1.776, 0.719, 13.662], ["Pd", 1.815, 6.968, 13.613], ["Pd", 5.197, 7.618, 13.624], ["Pd", -0.249, 4.586, 13.639], ["Pd", 5.125, 1.221, 13.666], ["Pd", 9.476, 1.371, 13.707], ["Pd", -1.476, 7.681, 13.58], ["Pd", 4.102, 4.345, 13.693], ["Si", 7.334, 0.045, 13.634], ["Si", -3.662, 6.367, 13.618], ["Si", 1.863, 3.195, 13.683], ["Pd", 7.354, 1.692, 11.859], ["Pd", -3.699, 8.085, 11.866], ["Pd", 1.898, 4.848, 11.846], ["Pd", 3.303, 8.761, 11.901], ["Pd", -2.219, 5.551, 11.849], ["Pd", 3.284, 2.336, 11.864], ["Pd", 0.365, 2.375, 11.886], ["Pd", 0.406, 8.746, 11.846], ["Pd", 5.928, 5.528, 11.868], ["Si", -1.857, 3.205, 11.877], ["Si", 3.693, -0.008, 11.872], ["Si", 3.705, 6.396, 11.874], ["Si", -0.007, 0.02, 11.885], ["Si", 0.033, 6.378, 11.836], ["Si", 5.515, 3.185, 11.871], ["N", -1.338, 9.33, 19.018], ["N", 1.713, 8.703, 18.911], ["N", 4.63, 7.887, 19.075], ["N", -3.487, 7.047, 18.987], ["N", -0.478, 6.404, 19.01], ["N", 2.488, 5.714, 19.038], ["N", 5.453, 4.901, 19.058], ["N", 8.479, 4.17, 19.079], ["N", 0.562, 3.413, 18.85], ["N", 3.184, 2.782, 18.946], ["N", 6.271, 1.988, 19.07], ["N", 9.326, 1.277, 19.102], ["N", 1.233, 0.49, 19.111], ["Ti", 2.929, 0.919, 19.958], ["Ti", 5.856, 0.282, 19.943], ["Ti", 3.414, 9.132, 20.037], ["Ti", -4.776, 8.361, 19.939], ["Ti", -1.723, 7.606, 19.935], ["Ti", 1.207, 6.888, 19.92], ["Ti", 4.177, 6.169, 19.873], ["Ti", 7.153, 5.324, 19.978], ["Ti", -0.917, 4.707, 19.947], ["Ti", 2.069, 4.037, 20.167], ["Ti", 4.992, 3.194, 19.893], ["Ti", 8.015, 2.46, 19.878], ["Ti", -0.052, 1.71, 19.95], ["N", -3.021, 8.844, 21.281], ["N", -0.04, 8.141, 21.258], ["N", 2.927, 7.413, 21.286], ["N", 5.905, 6.656, 21.316], ["N", -2.185, 5.905, 21.262], ["N", 0.778, 5.194, 21.268], ["N", 3.778, 4.454, 21.296], ["N", 6.735, 3.697, 21.287], ["N", -1.306, 2.975, 21.289], ["N", 1.641, 2.25, 21.324], ["N", 4.588, 1.503, 21.261], ["N", 7.603, 0.753, 21.289], ["N", 10.609, 0.018, 21.286], ["Ti", 1.196, 0.534, 22.482], ["Ti", -1.332, 9.375, 22.459], ["Ti", 1.635, 8.62, 22.455], ["Ti", 4.64, 7.893, 22.477], ["Ti", -3.392, 7.147, 22.47], ["Ti", -0.462, 6.354, 22.453], ["Ti", 2.479, 5.732, 22.487], ["Ti", 5.41, 4.938, 22.471], ["Ti", 8.445, 4.193, 22.463], ["Ti", 0.381, 3.466, 22.486], ["Ti", 3.349, 2.708, 22.481], ["Ti", 6.354, 1.964, 22.458], ["Ti", 9.31, 1.25, 22.47], ["N", -4.719, 8.389, 23.654], ["N", -1.762, 7.632, 23.644], ["N", 1.238, 6.892, 23.673], ["N", 4.201, 6.181, 23.678], ["N", 7.181, 5.429, 23.624], ["N", -0.911, 4.672, 23.654], ["N", 2.056, 3.944, 23.681], ["N", 5.037, 3.241, 23.659], ["N", 8.01, 2.481, 23.654], ["N", -0.052, 1.746, 23.651], ["N", 2.963, 0.995, 23.679], ["N", 5.909, 0.249, 23.617], ["N", 3.322, 9.111, 23.652], ["Ti", 10.604, 0.04, 25.062], ["Ti", -2.978, 8.892, 25.047], ["Ti", -0.052, 8.048, 24.775], ["Ti", 2.932, 7.378, 24.994], ["Ti", 5.932, 6.762, 24.96], ["Ti", -2.16, 5.917, 25.067], ["Ti", 0.81, 5.197, 25.019], ["Ti", 3.739, 4.477, 25.004], ["Ti", 6.792, 3.725, 25.002], ["Ti", -1.398, 2.952, 24.904], ["Ti", 1.693, 2.217, 24.997], ["Ti", 4.621, 1.579, 24.984], ["Ti", 7.602, 0.788, 24.991], ["N", 4.606, 7.916, 25.862], ["N", -3.437, 7.184, 25.881], ["N", -0.47, 6.371, 25.901], ["N", 2.494, 5.679, 25.929], ["N", 5.502, 5.04, 25.954], ["N", 8.455, 4.198, 25.865], ["N", 0.303, 3.384, 26.025], ["N", 3.353, 2.754, 25.92], ["N", 6.317, 2.01, 25.83], ["N", 9.294, 1.223, 25.84], ["N", 1.28, 0.512, 25.871], ["N", -1.169, 9.3, 25.999], ["N", 1.454, 8.676, 26.09], ["Si", 0.171, 2.729, 27.65], ["Si", 5.668, 5.425, 27.651], ["Si", 0.135, 9.178, 27.242], ["Pd", 9.138, 1.442, 27.907], ["Pd", 3.397, 4.443, 27.814], ["Pd", -2.148, 7.566, 27.695], ["Pd", 7.858, 4.295, 27.913], ["Pd", 2.424, 7.513, 27.785], ["Pd", 2.319, 1.486, 27.668], ["Pd", 5.629, 8.029, 27.748], ["Pd", 5.927, 1.898, 27.864], ["Pd", 0.106, 5.218, 27.8], ["Si", 7.598, 2.491, 29.617], ["Si", 1.934, 5.792, 29.48], ["Si", -3.482, 8.864, 29.336], ["Si", 3.933, 8.876, 29.344], ["Si", 3.795, 2.535, 29.424], ["Si", -1.711, 5.767, 29.476], ["Pd", 7.22, 0.067, 29.482], ["Pd", 1.564, 3.435, 29.551], ["Pd", 7.106, 6.514, 29.505], ["Pd", -1.223, 3.435, 29.625], ["Pd", 4.215, 6.491, 29.548], ["Pd", 4.26, 0.2, 29.37], ["Pd", 0.285, 0.812, 29.44], ["Pd", 5.645, 4.005, 29.601], ["Pd", 0.075, 7.365, 29.398], ["Si", 0.212, 2.476, 31.306], ["Si", 5.677, 5.735, 31.323], ["Si", 0.147, 8.909, 31.257], ["Pd", 9.146, 1.141, 31.233], ["Pd", 3.485, 4.43, 31.36], ["Pd", -2.084, 7.75, 31.248], ["Pd", 7.876, 4.474, 31.317], ["Pd", 2.257, 7.517, 31.301], ["Pd", 2.422, 1.307, 31.277], ["Pd", 5.642, 8.254, 31.274], ["Pd", 5.77, 1.802, 31.279], ["Pd", 0.188, 5.143, 31.322], ["Si", 7.55, 2.501, 33.057], ["Si", 1.98, 5.732, 33.105], ["Si", -3.503, 8.919, 33.067], ["Si", 3.87, 8.904, 33.061], ["Si", 3.85, 2.528, 33.068], ["Si", -1.693, 5.709, 33.067], ["Pd", 7.181, 0.145, 33.053], ["Pd", 1.603, 3.365, 33.094], ["Pd", 7.155, 6.575, 33.074], ["Pd", -1.292, 3.345, 33.038], ["Pd", 4.232, 6.56, 33.088], ["Pd", 4.26, 0.183, 33.075], ["Pd", 0.193, 0.83, 33.082], ["Pd", 5.706, 4.022, 33.077], ["Pd", 0.114, 7.259, 33.095]]}, "run_times": ["r²SCAN relaxation of a bulk crystal, in our DFT code, 2 runs (9 atoms): 10 to 12 s each on 16 vCPUs (AMD EPYC).", "r²SCAN relaxation of a bulk crystal, in our DFT code (2 atoms): 5 s on 8 vCPUs (AMD EPYC).", "r²SCAN relaxation of the bulk crystals on their common plane lattice, in our DFT code (9 atoms): 138 s on 16 vCPUs (Intel Xeon).", "search for the stack's forms with the learned potentials PET-MAD-XS and PET-MAD, 2 runs (277 atoms): 2,285 to 3,587 s each on 16 vCPUs (AMD EPYC).", "r²SCAN relaxation of the stack, in our DFT code, 9 runs (274 to 280 atoms): 43 to 76 s each on one H100.", "r²SCAN single point of a strained bulk crystal, in our DFT code, 2 runs (9 atoms): 143 to 144 s each on 16 vCPUs (Intel Xeon).", "r²SCAN single point, in our DFT code, 4 runs (93 to 280 atoms): 50 to 152 s each on one H100.", "r²SCAN relaxation of one of the parted halves, in our DFT code (184 atoms): 32 s on one H100.", "PBEsol relaxation of a bulk crystal, in our DFT code, 2 runs (9 atoms): 17 s each on 16 vCPUs (AMD EPYC).", "PBEsol single point, in our DFT code, 2 runs (184 to 277 atoms): 67 to 96 s each on one H100.", "RPBE relaxation of a bulk crystal, in our DFT code, 2 runs (9 atoms): 18 to 20 s each on 16 vCPUs (AMD EPYC).", "RPBE single point, in our DFT code, 3 runs (93 to 277 atoms): 35 to 96 s each on one H100.", "r²SCAN relaxation of one of the parted halves, in our DFT code (93 atoms): 630 s on 16 vCPUs (Intel Xeon).", "r²SCAN single point, in our DFT code, in which at least one calculation stopped for want of memory: 1,554 s on 16 vCPUs (Intel Xeon).", "PBEsol single point, in our DFT code (93 atoms): 1,013 s on 16 vCPUs (Intel Xeon).", "RPBE single point, in our DFT code, in which at least one calculation stopped for want of memory: 1,381 s on 16 vCPUs (Intel Xeon).", "r²SCAN transmission in our DFT code, 2 runs (415 to 418 atoms): 274 to 277 s each on one H100.", "PBEsol transmission in our DFT code (415 atoms): 251 s on one H100.", "LAK transmission in our DFT code (415 atoms): 333 s on one H100."]}